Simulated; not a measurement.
{"material": "amorphous SiO₂/largely crystalline HfO₂ with an oxide layer of 75% P and 25% Po", "family": "dipole layers between amorphous silica and largely crystalline hafnia", "design": {"dopant": "P", "codopant": "Po", "share": 25}, "added_cations_1e14_per_cm2": {"P": 5.44, "Po": 1.81}, "method": "Learned potentials made this structure. NEP89 quenched the two films, and PET-MAD relaxed them, and then, with every mass set to 25 u, melted the middle of the stack at 5000 K, held it at 3200 K for 4.5 ps, cooled it to 1400 K in 9 ps and then to 100 K, and relaxed it. r²SCAN at 500 eV (PAW, Γ point, dipole correction) then relaxed it for up to 12 steps, towards 0.12 eV/Å. Atoms tagged 0 stayed where the potentials put them, and those tagged 2 moved as one body. The undoped stacks' and crystalline oxides' values were calculated beforehand in the DFT code, with the same PAW files. A threshold shift is the vacuum step of a blank, which is the same stack with a layer of HfO₂, less this stack's. In trials with P alone, no chain of bonds joined the silica to the hafnia in 3 of 16 cells. The shift of such a cell is that of two separate faces with the oxide between them, and not of a bonded gate stack.", "check_against_measurements": "This method missed its check: for six elements, differences between mean shifts were 0.32 V off, where 0.25 was allowed and predicting no change gives 0.44. That supports a large change's direction, and not its size. The other quantities are unchecked. No measured shift was compared for P. No measured shift was compared for Po.", "limits": "There is no silicon channel, gate metal or fixed charge, and the layer was put at the interface by hand. The potentials have no explicit long-range electrostatics. PET-MAD's energies favour large dipoles more than r²SCAN's do, so it probably exaggerates differences between layers. The slab's free faces can set its gap. The melt's height is fixed by an assumed volume for each oxide, which the added thickness mostly repeats.", "note": "This is one small glass. Its step scatters from glass to glass by 0.6 to 1.2 V, depending on the layer, so only the mean of many is a prediction. A state's shares are as the DFT code divides it among the atoms, and another division would give other shares.", "zero_of_the_shifts": "The blank only adds HfO₂ to HfO₂, which should shift nothing, yet its vacuum step lies 0.26 ± 0.05 V from that of the stack with no layer, for an unknown cause. So the zero of these shifts is unsure by about that much, and those from the blank were mostly more negative than the measured ones.", "threshold_shift_of_all_cells_V": {"mean": -1.216, "standard_error": 0.086, "cells": 121, "mean_from_the_stack_with_no_layer": -0.967}, "r2SCAN": {"vacuum_step_hafnia_less_silica_eV": -0.306, "slab_gap_eV": 2.338, "highest_filled_state_shares": {"Si": 0.0, "O": 0.95, "Hf": 0.05, "P": 0.0, "Po": 0.0}, "lowest_empty_state_shares": {"Si": 0.04, "O": 0.43, "Hf": 0.0, "P": 0.0, "Po": 0.52}, "threshold_shift_V": -0.941, "largest_force_left_eV_per_angstrom": 0.092, "dopants": {"P": {"effective_coordination_number": 3.95, "oxygen_bond_angstrom": 1.538, "share_of_its_oxygens_on_Si": 0.25, "share_of_its_oxygens_on_Hf": 0.58}, "Po": {"effective_coordination_number": 3.72, "oxygen_bond_angstrom": 2.095, "share_of_its_oxygens_on_Si": 0.62, "share_of_its_oxygens_on_Hf": 0.0}}, "Si_O_Si_bridges": 42, "oxygens_on_one_Si": 13, "O_O_bonds": 0}, "structure_from_the_learned_potentials": {"cell_angstrom": [10.5, 10.5, 30.0], "elements": "Si O O O O O O Si O Si O O Si O Si Si O O O O O O O Si O Si Si Si O Si O O Si O Si O O O Si Si O O O O O O Si Si O O O O O O Si Si O O O O O Si Si O O O O Si O Si O Si Hf O O Hf O O Hf Hf Hf O O Hf O O Hf O O O O O O Hf Hf O O Hf O O O O O O O O Hf O O Hf O O Hf Hf O O Hf O O O O O O Hf O Hf O O O Hf O O O Hf Hf Hf Hf O O O O O Hf Hf O O O O P Po P P Po O P P O O O O O O O O O O O O P O O", "tags": "111010101010111010011001010101100011111010010110000111001101001101000001211112221112221121212212111211121112221221221211222121111212212121212222111111111111111111111111111", "positions_angstrom": [[8.382, 3.257, 11.397], [3.446, 0.094, 10.833], [8.85, 7.287, 11.952], [4.388, 4.452, 6.114], [3.235, 10.162, 14.298], [7.135, 4.186, 6.047], [0.834, 0.315, 10.896], [8.097, 5.47, 6.422], [7.214, 2.719, 12.363], [2.338, 1.19, 5.858], [5.979, 1.106, 9.856], [5.652, 2.505, 7.491], [5.467, 7.579, 9.743], [7.643, 6.054, 10.124], [9.277, 5.938, 12.806], [0.326, 8.301, 8.483], [8.514, 5.551, 14.242], [5.387, 7.601, 8.092], [7.51, 8.94, 7.025], [5.358, 1.178, 13.598], [0.29, 6.015, 13.388], [2.685, 3.723, 7.826], [7.8, 0.941, 7.616], [0.635, 1.901, 11.026], [9.202, 10.196, 5.47], [5.683, 2.58, 12.852], [0.176, 9.542, 5.801], [1.769, 9.574, 13.885], [9.549, 5.746, 5.722], [4.451, 1.333, 10.456], [4.131, 8.216, 10.518], [5.148, 8.707, 5.83], [6.307, 1.23, 8.263], [0.181, 9.492, 7.415], [2.038, 9.726, 10.836], [5.306, 3.836, 13.795], [9.463, 8.07, 9.437], [5.128, 6.054, 10.417], [7.417, 4.853, 9.112], [5.132, 10.328, 6.086], [9.047, 4.645, 11.853], [1.743, 5.409, 5.886], [5.978, 4.854, 8.328], [1.96, 8.968, 12.316], [0.517, 6.892, 7.693], [3.638, 2.056, 9.305], [4.331, 5.065, 14.284], [0.481, 6.482, 6.119], [0.49, 7.967, 5.333], [2.345, 2.781, 5.401], [3.814, 0.568, 5.541], [6.849, 8.325, 10.258], [1.539, 8.72, 9.588], [9.6, 2.189, 11.367], [2.765, 4.144, 6.256], [6.256, 7.944, 6.761], [7.745, 3.472, 9.891], [4.861, 1.056, 16.062], [8.501, 5.274, 7.998], [4.664, 2.466, 11.589], [6.557, 0.323, 5.423], [7.849, 10.387, 6.354], [4.122, 0.97, 14.645], [2.91, 4.389, 13.238], [1.267, 0.123, 5.229], [1.042, 2.557, 9.596], [5.297, 0.058, 7.712], [2.272, 2.344, 8.572], [1.971, 1.234, 7.442], [5.749, 4.013, 6.937], [7.004, 6.656, 6.142], [8.286, 7.504, 10.425], [9.968, 2.191, 24.336], [10.057, 7.151, 15.957], [4.4, 4.603, 17.762], [2.849, 7.574, 19.018], [0.154, 1.985, 16.681], [3.57, 3.94, 24.763], [2.128, 7.438, 23.241], [4.718, 5.688, 24.329], [9.701, 0.562, 15.664], [4.542, 0.324, 20.901], [4.762, 7.088, 20.259], [9.966, 5.69, 24.344], [5.968, 5.689, 22.744], [6.01, 0.438, 24.71], [2.992, 3.884, 19.159], [7.104, 0.605, 21.158], [8.818, 7.441, 24.771], [3.189, 5.277, 15.554], [8.822, 0.447, 24.771], [3.888, 2.092, 19.293], [8.819, 3.939, 24.766], [4.717, 9.185, 24.334], [0.418, 9.386, 20.75], [0.718, 9.183, 22.759], [6.445, 1.541, 18.799], [0.579, 5.72, 20.677], [9.765, 4.257, 21.007], [0.761, 3.942, 24.709], [9.854, 7.501, 21.449], [7.266, 4.854, 18.883], [4.586, 4.133, 20.439], [3.246, 9.187, 22.947], [9.118, 8.881, 19.647], [0.027, 9.431, 16.57], [6.767, 1.445, 16.667], [8.497, 2.191, 22.947], [0.762, 0.44, 24.709], [7.383, 7.44, 23.237], [1.971, 5.673, 19.145], [3.57, 7.438, 24.762], [9.969, 9.189, 24.346], [6.083, 5.4, 20.469], [8.496, 9.192, 22.96], [3.242, 5.688, 22.946], [8.053, 0.335, 19.357], [0.724, 2.189, 22.754], [9.399, 4.622, 17.473], [9.464, 6.407, 19.376], [0.716, 5.693, 22.757], [3.248, 2.187, 22.952], [6.011, 3.945, 24.709], [0.027, 2.533, 20.743], [3.57, 0.436, 24.765], [5.609, 2.102, 20.582], [2.201, 3.354, 17.199], [6.97, 3.764, 21.21], [9.783, 0.616, 20.53], [7.384, 0.441, 23.243], [1.88, 7.482, 21.026], [8.495, 5.691, 22.956], [6.01, 7.435, 24.705], [5.494, 9.033, 20.507], [7.381, 3.941, 23.237], [2.976, 0.328, 19.46], [4.717, 2.188, 24.342], [1.804, 3.881, 21.02], [5.971, 2.195, 22.759], [8.367, 0.349, 17.336], [0.76, 7.44, 24.719], [5.971, 9.184, 22.752], [2.132, 3.938, 23.236], [2.133, 0.437, 23.238], [3.001, 2.186, 14.34], [7.403, 3.273, 16.995], [5.422, 5.602, 15.583], [1.747, 2.472, 12.115], [0.726, 8.13, 16.231], [10.234, 5.161, 15.345], [1.448, 2.079, 17.493], [2.064, 3.11, 13.516], [3.456, 6.493, 11.516], [1.172, 2.3, 19.052], [8.87, 7.479, 20.251], [4.297, 5.664, 16.671], [0.764, 3.292, 14.224], [4.06, 9.222, 19.033], [1.816, 0.418, 21.138], [2.247, 0.792, 17.464], [4.466, 6.392, 13.26], [1.639, 7.584, 17.274], [4.102, 6.99, 17.36], [7.974, 1.209, 15.05], [1.533, 8.283, 14.88], [0.525, 0.072, 14.124], [6.747, 9.342, 19.139], [7.432, 7.276, 20.846], [8.25, 3.884, 18.16], [1.558, 9.243, 19.183], [8.815, 2.739, 19.072]]}, "structure_after_r2SCAN": {"cell_angstrom": [10.5, 10.5, 30.0], "elements": "Si O O O O O O Si O Si O O Si O Si Si O O O O O O O Si O Si Si Si O Si O O Si O Si O O O Si Si O O O O O O Si Si O O O O O O Si Si O O O O O Si Si O O O O Si O Si O Si Hf O O Hf O O Hf Hf Hf O O Hf O O Hf O O O O O O Hf Hf O O Hf O O O O O O O O Hf O O Hf O O Hf Hf O O Hf O O O O O O Hf O Hf O O O Hf O O O Hf Hf Hf Hf O O O O O Hf Hf O O O O P Po P P Po O P P O O O O O O O O O O O O P O O", "tags": "111010101010111010011001010101100011111010010110000111001101001101000001211112221112221121212212111211121112221221221211222121111212212121212222111111111111111111111111111", "positions_angstrom": [[8.564, 3.298, 11.278], [3.597, 0.153, 10.894], [8.905, 7.264, 11.867], [4.388, 4.452, 6.114], [3.428, 10.307, 14.03], [7.135, 4.186, 6.047], [1.027, 0.305, 10.777], [8.097, 5.47, 6.422], [7.358, 2.944, 12.269], [2.338, 1.19, 5.858], [6.029, 1.117, 9.85], [5.652, 2.505, 7.491], [5.395, 7.588, 9.736], [7.57, 6.038, 10.13], [9.578, 5.933, 12.582], [0.326, 8.301, 8.483], [8.924, 5.415, 14.018], [5.387, 7.601, 8.092], [7.51, 8.94, 7.025], [5.498, 1.389, 13.407], [0.613, 6.154, 13.013], [2.685, 3.723, 7.826], [7.8, 0.941, 7.616], [0.72, 1.865, 10.968], [9.202, 10.196, 5.47], [5.814, 2.798, 12.677], [0.176, 9.542, 5.801], [1.976, 9.652, 13.709], [9.549, 5.746, 5.722], [4.52, 1.414, 10.447], [4.022, 8.285, 10.423], [5.148, 8.707, 5.83], [6.307, 1.23, 8.263], [0.181, 9.492, 7.415], [2.238, 9.704, 10.729], [5.425, 4.072, 13.58], [9.434, 8.061, 9.39], [4.953, 6.092, 10.356], [7.42, 4.842, 9.101], [5.132, 10.328, 6.086], [9.364, 4.668, 11.564], [1.743, 5.409, 5.886], [5.978, 4.854, 8.328], [2.133, 8.917, 12.192], [0.517, 6.892, 7.693], [3.634, 2.012, 9.278], [4.423, 5.277, 14.028], [0.481, 6.482, 6.119], [0.49, 7.967, 5.333], [2.345, 2.781, 5.401], [3.814, 0.568, 5.541], [6.8, 8.303, 10.26], [1.584, 8.69, 9.529], [9.681, 2.117, 11.336], [2.765, 4.144, 6.256], [6.256, 7.944, 6.761], [7.855, 3.446, 9.795], [5.031, 1.174, 15.846], [8.501, 5.274, 7.998], [4.783, 2.677, 11.423], [6.557, 0.323, 5.423], [7.849, 10.387, 6.354], [4.269, 1.118, 14.45], [3.024, 4.486, 12.968], [1.267, 0.123, 5.229], [1.022, 2.594, 9.547], [5.297, 0.058, 7.712], [2.272, 2.344, 8.572], [1.971, 1.234, 7.442], [5.749, 4.013, 6.937], [7.004, 6.656, 6.142], [8.25, 7.492, 10.392], [10.148, 2.309, 23.927], [10.126, 7.385, 15.458], [4.586, 4.882, 17.469], [2.958, 7.733, 18.677], [0.33, 2.125, 16.325], [3.75, 4.058, 24.354], [2.307, 7.557, 22.832], [4.898, 5.806, 23.92], [9.855, 0.696, 15.34], [4.693, 0.485, 20.497], [4.922, 7.22, 19.89], [10.146, 5.808, 23.936], [6.148, 5.807, 22.335], [6.19, 0.556, 24.302], [3.191, 4.019, 18.825], [7.258, 0.693, 20.75], [8.998, 7.56, 24.363], [3.293, 5.414, 15.292], [9.001, 0.565, 24.362], [4.115, 2.241, 18.854], [8.999, 4.057, 24.358], [4.896, 9.304, 23.926], [0.59, 9.507, 20.344], [0.897, 9.302, 22.351], [6.679, 1.685, 18.416], [0.738, 5.812, 20.297], [9.959, 4.337, 20.636], [0.941, 4.06, 24.3], [10.023, 7.61, 21.042], [7.451, 5.058, 18.439], [4.768, 4.257, 20.084], [3.425, 9.305, 22.538], [9.303, 8.958, 19.211], [0.176, 9.593, 16.328], [6.966, 1.609, 16.31], [8.677, 2.31, 22.538], [0.941, 0.559, 24.3], [7.563, 7.559, 22.829], [2.172, 5.79, 18.82], [3.749, 7.557, 24.353], [10.148, 9.308, 23.938], [6.259, 5.542, 20.068], [8.676, 9.311, 22.551], [3.422, 5.807, 22.537], [8.2, 0.378, 18.974], [0.904, 2.308, 22.345], [9.53, 4.848, 16.945], [9.663, 6.492, 18.974], [0.896, 5.812, 22.349], [3.428, 2.306, 22.544], [6.19, 4.064, 24.301], [0.222, 2.614, 20.36], [3.75, 0.555, 24.357], [5.801, 2.244, 20.188], [2.34, 3.524, 16.863], [7.157, 3.896, 20.776], [9.929, 0.725, 20.114], [7.564, 0.56, 22.834], [2.025, 7.645, 20.616], [8.675, 5.81, 22.548], [6.189, 7.553, 24.296], [5.635, 9.176, 20.136], [7.561, 4.06, 22.829], [3.149, 0.499, 19.06], [4.896, 2.307, 23.933], [1.983, 3.968, 20.612], [6.15, 2.313, 22.35], [8.534, 0.473, 16.956], [0.94, 7.559, 24.31], [6.151, 9.303, 22.344], [2.312, 4.056, 22.828], [2.313, 0.556, 22.83], [3.141, 2.339, 14.181], [7.537, 3.467, 16.564], [5.508, 5.9, 15.265], [1.874, 2.481, 11.981], [0.79, 8.262, 15.98], [10.603, 5.362, 15.162], [1.644, 2.203, 17.107], [2.195, 3.219, 13.324], [3.263, 6.596, 11.412], [1.395, 2.302, 18.676], [9.057, 7.57, 19.834], [4.404, 5.906, 16.363], [0.892, 3.455, 14.009], [4.195, 9.354, 18.684], [1.967, 0.55, 20.732], [2.473, 0.944, 16.984], [4.378, 6.629, 13.047], [1.524, 7.531, 17.06], [4.129, 7.252, 16.964], [8.169, 1.38, 14.683], [1.801, 8.42, 14.769], [0.721, 0.147, 13.844], [6.893, 9.42, 18.751], [7.626, 7.365, 20.42], [8.409, 4.083, 17.703], [1.711, 9.423, 18.756], [9.053, 2.989, 18.573]]}, "run_times": ["melt and quench of 2 cells with the learned potential PET-MAD, 64 runs (171 atoms): 2,550 to 6,141 s each on 4 vCPUs (AMD EPYC, Intel Xeon).", "r²SCAN relaxation, 126 runs (171 atoms): 370 to 3,231 s each on 16 vCPUs (AMD EPYC, Intel Xeon).", "HSE06 single point, 4 runs (171 atoms): 713 to 1,000 s each on 16 vCPUs (AMD EPYC)."]}